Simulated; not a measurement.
{"formula": "Sr3Cr2O8", "space_group": "P1", "property": "piezoelectric response", "method": {"name": "r²SCAN+U (U = 1 eV on Cr), from the Berry phases and stresses of strained cells, the Born charges and the vibrations at Γ, at 0 K, with those charges from Berry phases, and with the electronic permittivity in HSE06, in its magnetic order", "program": "dft", "known_error": "In our tests of r²SCAN on three crystals like wurtzite, d₃₃ was 2 to 20% from the measured one, and a soft crystal's coefficients, or those whose electrons' and atoms' parts largely cancel, can be much further off; none of those tests was on a magnet."}, "notes": ["Perturbation theory here doesn't take r²SCAN with spin, so the electronic permittivity, on which k² and g rest in part, is HSE06's. In our tests HSE06's electronic permittivity was 5% below the measured one in MnO, and 7 to 25% below PBEsol+U's in four oxides.", "The coefficients are the independent ones of one domain, in Voigt's notation, with x along a and y in the plane of a and b. e is for a held strain, and d for a free crystal. Both change sign in the inverted crystal.", "The remaining notes are on the crystal's structure and ground state.", "r²SCAN+U can choose the wrong magnetic order, or give one to a crystal that really has none."], "caution": "Some of these results are doubtful; see the notes after them.", "values": {"largest_longitudinal_e_C_per_m2": null, "largest_longitudinal_d_pC_per_N": null, "largest_shear_d_pC_per_N": null, "size_of_hydrostatic_d_pC_per_N": null, "largest_longitudinal_g_mV_m_per_N": null, "largest_thickness_coupling_k2_percent": null, "largest_shear_thickness_coupling_k2_percent": null, "largest_clamped_film_e31f_C_per_m2": null, "largest_harvesting_figure_GPa": null, "e_C_per_m2": null, "d_pC_per_N": null}, "structure": {"cell": {"a": 5.562, "b": 5.563, "c": 7.449, "alpha": 67.98, "beta": 68.14, "gamma": 59.99}, "sites": [["Sr", "1a", 0, 0, 0], ["Sr", "1a", 0.168, 0.2017, 0.3907], ["Sr", "1a", 0.7625, 0.7949, 0.6095], ["Cr", "1a", 0.3717, 0.4036, 0.7832], ["Cr", "1a", 0.5597, 0.5928, 0.217], ["O", "1a", 0.2244, 0.7652, 0.6968], ["O", "1a", 0.2008, 0.715, 0.3129], ["O", "1a", 0.2476, 0.3165, 0.0303], ["O", "1a", 0.2572, 0.2562, 0.6866], ["O", "1a", 0.5976, 0.6768, 0.9698], ["O", "1a", 0.693, 0.7402, 0.2971], ["O", "1a", 0.7315, 0.2824, 0.7018], ["O", "1a", 0.712, 0.2322, 0.3054]], "relaxed_in": "r²SCAN+U (U = 1 eV on Cr)", "starting_structure": "a calculated one from the Alexandria database"}, "ground_state": {"method": "r²SCAN+U", "program": "dft", "energy_above_hull_meV_per_atom": 0, "magnetic_order": "ferromagnetic"}, "notes_on_the_results": {"notes": ["The numbers that follow are only as calculated, and are too unsure to count as results. A small error in the forces would change the coefficients e by more than a quarter, mostly through the vibration at 34 cm⁻¹. That vibration's kinetic energy is 86% O and 13% Sr.", "Piezoelectric stress coefficients, with x along a and y in the plane of a and b: e₁₁ = −0.16, e₁₂ = 0.06, e₁₃ = 0.04, e₁₄ = −0.06, e₁₅ = −0.11, e₁₆ = 0.03, e₂₁ = 0.31, e₂₂ = 0.05, e₂₃ = 0.04, e₂₄ = 0.25, e₂₅ = 0.24, e₂₆ = 0.29, e₃₁ = 0.04, e₃₂ = −0.05, e₃₃ = 0.00, e₃₄ = −0.01, e₃₅ = −0.08 and e₃₆ = −0.04 C/m².", "Elastic constants, with the atoms free and no field: C₁₁ = 124, C₁₂ = 52.8, C₁₃ = 63.8, C₂₂ = 119, C₂₃ = 64.1, C₃₃ = 203, C₄₄ = 38.3, C₅₅ = 36.0 and C₆₆ = 39.6 GPa, among others.", "The longitudinal e is largest in size along (x, y, z) = (0.51, 0.81, 0.28), at +0.40 C/m². Of that, −0.04 comes from the electrons with the atoms held, and +0.44 from the atoms' shifts, to which the vibration at 34 cm⁻¹ (86% O and 13% Sr, by kinetic energy) gives +0.47.", "A plate's most nearly longitudinal thickness vibration has a coupling k² of up to 0.4%, with the plate's normal along (x, y, z) = (0.55, 0.78, 0.30). Along it, the stiffness against stretching is 124 GPa. A shear thickness vibration's k² is too unsure to count as a result, since a small error in the forces would change it by more than a quarter.", "A clamped film's transverse coefficient e₃₁,f is too unsure to count as a result, since a small error in the forces would change it by more than a quarter.", "The strain coefficients d are too unsure to count one by one, since together they would change by more than a quarter with C₁₁, C₂₂, … C₆₆ each 1 GPa stiffer and the vibrations stiffer by their likely error. Most of that change comes from the vibrations, the lowest of which is at 34 cm⁻¹. So stiffened, the largest longitudinal d would be 3.1 pC/N and the largest shear coefficient would be 9.3 pC/N. A plate's largest voltage coefficient g is less sensitive, and is 17.3 mV m/N in size, with the field along (x, y, z) = (0.80, −0.08, 0.60). The hydrostatic coefficient is too unsure to count as a result, since a small error in the forces would change it by more than a quarter.", "Those oversensitive figures came out as follows: the shear k² 1.2%, e₃₁,f 0.77 C/m², e₃₁,f²/ε 1.6 GPa, the largest longitudinal d 4.9 pC/N, the largest shear coefficient 12.8 pC/N and the hydrostatic coefficient 1.8 pC/N.", "For comparison, the crystal was relaxed again and calculated wholly in PBEsol, with a U of 2.8 eV on Cr. Its volume there is 1.8% smaller. Its gap on the k-mesh is then 0.44 eV. That gives a largest longitudinal e of 0.53 C/m² and d of 9.0 pC/N, though a small error in the forces would change that d by more than a quarter. That relaxation, and any run in PBEsol with phonons or Berry phases, count in this record's times, but not in its values.", "The remaining notes are on the crystal's structure and ground state.", "In our tests on oxides of tetravalent or pentavalent Cr, so narrow a gap in r²SCAN with a U was typically a quarter of HSE06's. So it may be several times too narrow, though the only one that we could set against measurement was too wide."]}, "run_times": {"this_property": ["r²SCAN+U finite-difference Γ-point phonons with their ground state, 2 runs (13 atoms, spin-polarised): 45 min (245 k-points) and 3.1 h (936 k-points) on 16 vCPUs (Intel Xeon).", "r²SCAN+U single point with Berry-phase polarisation, 92 runs (13 atoms, spin-polarised): from 28 s (245 k-points) to 2.7 min (384 k-points) on 16 vCPUs, summing to 99 min.", "HSE06 single point (13 atoms, 48 k-points, spin-polarised): 5.5 min on 16 vCPUs (Intel Xeon).", "HSE06 DFPT permittivity and Born charges with their ground state (13 atoms, 48 k-points, further k-points of its own for the field's response, spin-polarised): 10 min on 32 vCPUs (Intel Xeon).", "PBEsol+U single point, 4 runs (13 atoms, spin-polarised): from 15 s (32 k-points, light settings) to 35 s (48 k-points) on 4 vCPUs (Intel Xeon), summing to 1.7 min.", "PBEsol+U single point (13 atoms, 256 k-points, spin-polarised): 37 s on 16 vCPUs (Intel Xeon).", "PBEsol+U search for the lowest filling of the orbitals, 2 runs (13 atoms, 18 k-points, spin-polarised, light settings): 19 s to 4.0 min each on 4 vCPUs (Intel Xeon).", "PBEsol+U relaxation, 2 runs (13 atoms, spin-polarised): 50 s (245 k-points, 2 steps) and 57 s (120 k-points, 9 steps) on 16 vCPUs (Intel Xeon).", "PBEsol+U single point with band energies, 3 runs (13 atoms, 245 k-points, spin-polarised): from 46 s (bands at 382 k-points) to 58 s (bands at 75 k-points) on 16 vCPUs (Intel Xeon), summing to 2.6 min.", "PBEsol+U DFPT Γ-point phonons, permittivity and Born charges with their ground state (13 atoms, 245 k-points, further k-points of its own for the field's response, spin-polarised): 15 min on 16 vCPUs (Intel Xeon).", "PBEsol+U DFPT Γ-point phonons with their ground state (13 atoms, 936 k-points, spin-polarised): 35 min on 16 vCPUs (Intel Xeon).", "PBEsol+U single point with Berry-phase polarisation, 13 runs (13 atoms, 384 k-points, spin-polarised): 26 s to 2.1 min each on 16 vCPUs, summing to 15 min.", "Together these used 114 vCPU-hours."]}}